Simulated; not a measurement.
{"formula": "Tl2ThU3O12", "space_group": "R-3m", "property": "relaxed structure and formation energy", "method": {"name": "r²SCAN", "program": "dft", "known_error": "On compounds of Pa to Cm in our tests, with or without rVV10, it missed over 50 measured formation enthalpies by 0.07 to 0.08 eV per atom and 147 volumes by 2.2% on average. Its competing phases and elements may have used any of our builds. Put on one zero, their energies agreed within 0.13 meV per atom in nine of ten, but about one magnetic run in fifty ended in another state."}, "notes": ["A learned potential took the relaxation's first steps, and DFT finished it. No distortion of lower symmetry was looked for, except any that an order of spins or orbitals brings, so the crystal may be unstable against one.", "The values with spin–orbit coupling rest on a further run, with no atom moved. All the others leave it out. With Pa to Cm we haven't tested the coupling's effect on the formation energy against measurement, and it can differ much between functionals and between programs.", "The hull is built from a list of measured and predicted phases of these elements, in the same method. Most of those were relaxed by a learned potential and then loosely by DFT, which in a few left the potential's cell as it was.", "In our tests the cohesive energies of Th to Cm missed by up to 1 eV per atom.", "Without spin–orbit coupling, which lowers free atoms of Tl, Pb, Bi and Po, the cohesive energy is too high.", "A label such as O1 counts that element's sites, in the structure's order.", "The formation energy is relative to hcp Tl, fcc Th, α-U and O₂ molecules.", "Our list of phases has no other structure of this formula, so none was compared.", "Thorium and uranium have no stable isotopes, so this crystal is radioactive.", "Where empty 5f levels set the gap, that in r²SCAN can be far narrower than a hybrid functional's, and we haven't tested it against measurement.", "With spin–orbit coupling a gap in r²SCAN is usually too narrow, so it needn't be nearer the real one than the gap without."], "structure": {"cell": {"a": 8.077, "c": 19.759}, "sites": [["Tl", "6c", 0, 0, 0.3132], ["Th", "3a", 0, 0, 0], ["U", "9d", 0.5, 0, 0.5], ["O", "18h", 0.1182, 0.8818, 0.187], ["O", "18h", 0.1353, 0.8647, 0.9327]], "relaxed_in": "r²SCAN", "before_relaxation": {"source": "a calculated one from the Alexandria database", "space_group": "R-3m", "cell": {"a": 8.113, "c": 19.869}, "sites": [["Tl", "6c", 0, 0, 0.316], ["Th", "3a", 0, 0, 0], ["U", "9d", 0.5, 0, 0.5], ["O", "18h", 0.119, 0.881, 0.1861], ["O", "18h", 0.1355, 0.8645, 0.9331]]}}, "values": {"formation_energy_eV_per_atom": -2.973, "energy_above_hull_meV_per_atom": 77, "cohesive_energy_eV_per_atom": 6.34, "band_gap_eV": 2.18, "gap_is_direct": false, "least_direct_gap_eV": 2.25, "density_g_per_cm3": 6.9, "volume_Å3_per_atom": 20.67, "magnetic_order": "none", "formation_energy_with_spin_orbit_eV_per_atom": -2.994, "band_gap_with_spin_orbit_eV": 1.75, "least_direct_gap_with_spin_orbit_eV": 1.84, "dimensions_of_bonding": 3, "is_polar": false, "nearest_neighbours_Å": {"U–O": 2.01, "Th–O": 2.31, "Tl–O": 2.92}, "neighbours": {"Tl": "6 O (3 at 2.92 and 3 at 2.99 Å)", "Th": "6 O at 2.31 Å [ThO₆ octahedron]", "U": "6 O (2 at 2.01 and 4 at 2.12 Å) [UO₆ octahedron, angles 85 to 95°]", "O1": "2 U at 2.12 Å (145° apart) and 1 Tl at 2.99 Å", "O2": "1 U at 2.01 Å, 1 Th at 2.31 Å and 1 Tl at 2.92 Å"}, "shortest_distances_of_other_pairs_Å": {"Tl–U": 3.72}, "lowest_mixture_of_other_formulas": [{"formula": "Tl2U2O7", "space_group": "Imma", "share_of_atoms": 0.611, "formation_energy_eV_per_atom": -2.669, "structure_is_by_analogy": true}, {"formula": "UO3", "space_group": "I4/mmm", "share_of_atoms": 0.222, "formation_energy_eV_per_atom": -3.24, "structure_is_from": "our own calculations"}, {"formula": "ThO2", "space_group": "Fm-3m", "share_of_atoms": 0.167, "formation_energy_eV_per_atom": -4.194, "structure_is_from": "the Materials Project"}], "energy_above_that_mixture_meV_per_atom": 77}, "notes_on_the_results": {"notes": ["Through its 6 O, Tl shares faces with 3 U, and corners with 3 Th. Through its 6 O, Th shares corners with 6 Tl and 6 U. Through its 6 O, U shares faces with 2 Tl, and corners with 2 Th and 4 U (U–O–U 145°).", "No moments survive from a start with parallel spins.", "The band gap is indirect, from the zone-boundary point k = (0.5, 0, 0.5) to the zone-boundary point k = (0, 0, 1.5). The least direct gap lies at the zone-boundary point k = (0.5, 0, 0.5). Here k is in the reciprocal axes of the conventional cell."]}, "run_times": {"relaxation_and_ground_state": ["The learned potential PET-OMat, first guess at the structure, which DFT may not use (18 atoms): 7 s on 4 vCPUs (AMD EPYC).", "r²SCAN single point, 3 runs (18 atoms): from 14 s (16 k-points) to 32 s (3×3×3 k-mesh, spin-polarised) on 4 vCPUs (Intel Xeon), summing to 65 s.", "r²SCAN relaxation (18 atoms, 3×3×3 k-mesh, 6 steps): 2.3 min on 4 vCPUs (Intel Xeon).", "r²SCAN single point with band energies, 2 runs (18 atoms, 3×3×3 k-mesh): 15 s (bands at 41 k-points) and 16 s (bands at 35 k-points) on 16 vCPUs (Intel Xeon).", "r²SCAN single point with band energies (18 atoms, 3×3×3 k-mesh, bands at 27 k-points): 33 s on 4 vCPUs (Intel Xeon).", "r²SCAN+SOC single point with band energies, 2 runs (18 atoms, 16 k-points): 10 s (bands at 10 k-points) and 15 s (with a search for the band edges over many further k-points) on 16 vCPUs (Intel Xeon).", "Together these used 31 vCPU-minutes."]}}